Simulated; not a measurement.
{"film": "amorphous In–Sn oxide (In:Sn = 1:1)", "defect": "one added H", "series": "Added H atoms in amorphous In–Sn oxide (In:Sn = 1:1), from site to site", "method": "Plane-wave PAW DFT in our DFT code, at the one k-point (¼, ¼, ¼) and at the film's own fixed lattice. r²SCAN found the structures, with the middle of a smooth cutoff at 330 eV in the searches and then at 540 eV. HSE06, DD-PBE0 and HISS are single points at those structures, at 510 eV. DD-PBE0 has 1/ε∞ = 0.252 of exact exchange, by the film's calculated ε∞, and HISS is a double range-separated hybrid. An even number of electrons was relaxed without spin, and then tested for a lower magnetic state in r²SCAN, but in the hybrids only at saddles with a narrow gap. \"HSE06, relaxed\" is no single point, but has each structure converged again in HSE06. At each charge DFT relaxed starting structures about the site, and for a full shell that stayed there a learned potential proposed more. The lowest form at the site was taken, which needn't be the lowest in the cell. Where hops were searched, it then settled, step by step, into any lower minimum that it reaches with its electrons kept, either over less than 0.2 eV or, if that minimum is no hop away, by a way no higher than its lowest hop. Values are for the settled form unless they say otherwise. H was searched throughout one sphere, of radius 3.5 Å about an O, so its forms lie at different places. At +1 it's a hydroxyl. At −1 it was searched as H⁻ on metal, and separately as a hydroxyl beside two electrons that metals trap within 4.2 Å of the H, and a level takes the lower of those in each method unless it says otherwise. That second search mostly began by drawing two metals together as the O between them made way, or by making room for a lone pair on any Sn, Sb or Ge. It had no learned potential, hops or settling, so how fast its form arises is unknown, and charge 0 wasn't started from it. A formation energy has the Fermi level at the conduction edge, counts O from ½O₂ and H from ½H₂ at rest, and has Kumagai and Oba's correction for a charge's images. A level (q/q′) is the Fermi level at which those charges tie. Levels are counted from the same method's conduction edge in the perfect cell, with its atoms at rest, so a negative one is in the gap and a positive one in the band. That edge is at Γ, from a 2×2×2 mesh. Electrons that spread over more than a quarter of the atoms are the band's, and give no value. Atoms' shares and charges, lengths and harmonic wavenumbers are r²SCAN's. A free energy adds the ideal gas and three modes for each atom that comes or goes, and no other change in the film's vibrations or edges. To see whether the glass itself had relaxed, each full shell's form was undone, with any missing O put back in the best of up to 25 holes. A form one hop away wasn't, and may include such a gain. It's the end of one of the lowest few hops, and others may end lower. A metal counts as bonded to O and to H within 2.65 and 2.45 Å for In and 2.6 and 2.35 Å for Sn. A bond to O is broken or made if it passes that by 0.15 Å on both sides. Coordinates are in Å from the O, the vacant site, the H or the middle of two H.", "film's_making": "The film is modelled by 6 cubic and periodic cells of 154 atoms, with no surface and no hydrogen of their own. They're fully oxidised (In at +3, Sn at +4), so no cation dopes them, and they have no carriers. A learned potential cooled each from a melt, at 30 K/ps from 1,900 to 700 K, at no pressure. Its cations began mixed at random, and cells so small can't show whether they would separate. 1 more of this film's cells was dropped for beginning to crystallise. r²SCAN relaxed the cells to zero pressure, though a cube keeps a shear stress, mostly of 1 to 2 GPa, and aged them: it put a vacancy (neutral, and +2) or a proton at each O, or a hydride beside each metal atom, relaxed, undid that and relaxed again, and kept forms that were over 0.04 eV lower with no O–O or metal–metal bond. A wider search can still find lower ones. A sputtered or ALD film isn't made so, and its structure may differ.", "known_errors": "A random sample of defects was repeated, across some tens of amorphous oxides of In or Sn with various other cations. At the same structures, 34 r²SCAN levels differed in VASP by 0.03 eV, and 70 formation energies by 0.05 (root mean squares; 2 and 4% of the gap). From each method's conduction edge, 136 levels lay on average 0.53 eV higher in r²SCAN than in the RPA with G₀W₀'s edge, and 0.38 higher in HSE06 (20 and 14% of G₀W₀'s gap). DD-PBE0's and HISS's differed from the RPA's by 2 and 4% of it (root mean squares), though their gaps are 19 and 23% wider. None of those was a one-electron level, or that of a hydroxyl's own search. At 16 sites in ten oxides with other cations than In, Ga and Zn, about 50% more starts were added to r²SCAN's search for a hydroxyl at −1. Fourteen kept their energy within 0.05 eV. One came out 0.09 eV higher, and one 0.74 lower, which lowers its level by about a third of r²SCAN's gap. The following tests are of the same methods in amorphous In–Ga–Zn oxides. At 34 sites r²SCAN's search was repeated with twice the effort and another seed. Of their 60 forms, 49 kept their energy within 0.05 eV. Seven came out lower, by up to 0.4 eV (about 30% of r²SCAN's gap), and four higher, by up to 0.75. Forms in five compositions were relaxed again in cells eight times as large, in r²SCAN at the lower cutoff and with no new search. Some bare vacancies then gave their electrons to the band, and fell by 0.4 to 1.5 eV (30% of r²SCAN's gap or more), so the small cell can hold forms that a film wouldn't. They were all three neutral ones whose filled level lay within 0.3 eV of the conduction edge, three of 13 from there to 0.7, and seven of nine at +1 within 0.6, but none of 13 deeper forms. With electrons kept at the defect, 39 levels moved by 0.05 eV (root mean square; 4% of that gap), and 81 formation energies by 0.06, but 20 others, in which more than five atoms move over 0.5 Å, by 0.18 (15%). Those tests were made before the hydroxyl was searched at −1. With about twice the starts its energy stayed within 0.05 eV at 17 of 24 sites, fell at six, by up to 0.3 eV (about 25% of r²SCAN's gap), and rose at one, by 0.4. A site then also starts from the whole cell's other minima, which lowered about one in eight, by a median of 0.3 eV and up to 1.2. Others may be missed by as much. In cells eight times as large, 20 forms with two electrons trapped beside one H were relaxed again too. Five of the nine whose filled level lay over r²SCAN's conduction edge or within 0.3 eV of it gave them to the band, but none of 11 deeper ones. With their electrons kept, their levels moved by 0.05 eV (root mean square; 3% of r²SCAN's gap). With the hydroxyl, 13 r²SCAN levels differed in VASP by 0.02 eV (2% of the gap), and 11 lay on average 0.57 eV over the RPA's, HSE06's 0.36 over, DD-PBE0's 0.04 under and HISS's 0.06 over (19, 12, 1 and 2% of G₀W₀'s gap). The correction for images puts its whole charge at the H, which by a model of two point charges lowers its level by about 0.02 eV.", "lab_check": "Nothing that this method gives for defects in this film has been checked against measurements. Against six measured amorphous oxides with Sn or Mg, HSE06's gaps were on average 31% too narrow, and HISS's and DD-PBE0's 12 and 15% off (root mean squares). What follows is of the same method in oxides of In, Ga and Zn alone. We found no measured thermodynamic level or formation energy of this defect in an amorphous film, so those and their trends with composition are unchecked. r²SCAN and HSE06 make H a shallow donor in crystalline ZnO, In₂O₃ and β-Ga₂O₃, as H or muonium is observed to be, while DD-PBE0 and HISS put its (+1/−1) level 0.3 eV under β-Ga₂O₃'s conduction edge. In dense amorphous InGaZnO₄ each method makes the lowest H⁺ stabler than the lowest H⁻ up to the conduction edge, in all eight cells, and in HSE06 no neutral atom was stable at any of 58 sites, as measured carriers and muons imply. A hydroxyl beside two trapped electrons, which was searched after that check, is stabler than the cell's lowest H⁺ at the edge in one of them in DD-PBE0 and HISS, and in none in r²SCAN or HSE06. With no bar set, H⁻'s filled level there (at the 50 or so sites where it stood out from the valence band) was on average 27% shallower in HSE06 than a measured state that grows with H but may be OH's, and 3 to 6% deeper in HISS and DD-PBE0. Five of hydrogen's harmonic wavenumbers in crystalline ZnO and In₂O₃ were 5.3% from measured ones in r²SCAN (root mean square, with the stretches' anharmonicity taken out), which just misses our bar of 5%. HSE06's gap of amorphous InGaZnO₄ is 21% under measured ones, and DD-PBE0's and HISS's are 8 to 9% over.", "cell": {"atoms": "In28 Sn28 O98", "side_Å": 12.64, "film's_density_g/cm³": 6.7}, "site": "cell 6, site 133, an O that was chosen at random, apart from its cell's others", "cell's_gap_eV": {"r²SCAN": 1.22, "HSE06": 2.18, "DD-PBE0": 2.89, "HISS": 3.13, "HSE06, relaxed": 2.3}, "calculated_static_permittivity_in_the_correction": 15.3, "charges": [{"charge": "+1", "starting_structures": "57, of which 11 went to another place or bonding", "hydrogen_is": "a hydroxyl", "hydrogen": [{"nearest_O_Å": 0.976, "next_O_Å": 1.93, "between_those_O_Å": 2.89, "nearest_O's_metals": "Sn at 2.10 Å (6 O), In at 2.16 Å (7 O)", "Bader_charge_e": 0.61}], "from_the_chosen_site_Å": 3.47, "film's_change": {"furthest_move": "Sn by 0.80 Å", "move_over_0.5_Å": "2 Sn and 1 O", "bonds_broken": "3 Sn–O", "bonds_made": "2 Sn–O"}, "atoms_within_3.5_Å_xyz": "H 0.00 0.00 0.00; O 0.62 -0.49 0.58; O -1.55 0.59 -0.99; O -0.01 2.22 0.79; In 2.34 -0.73 -0.70; O 0.48 -1.39 -2.11; Sn -2.04 1.51 0.77; Sn 0.05 -2.38 1.27; O -1.77 -2.20 0.13; In -1.55 -1.45 -1.88; O -1.70 0.49 2.55; O 2.87 1.33 0.30; Sn 1.74 2.13 1.90; O 1.65 -2.95 0.10; O 2.29 0.55 -2.49", "H's_wavenumbers_cm⁻¹": [3502, 1060, 748], "formation_energy_eV": {"r²SCAN": -1.6, "HSE06": -1.49, "DD-PBE0": -1.18, "HISS": -1.15, "HSE06, relaxed": -1.45}, "of_which_the_images'_correction_in_r²SCAN_eV": 0.08, "to_add_for_a_free_energy_eV": {"for its H, against 0.05 bar of H₂": {"100 °C": 0.45}}}, {"charge": "0", "searched_without": "any start from the hydroxyl beside trapped electrons, which with one electron may be a form too, and the lowest", "starting_structures": "2, of which 2 gave electrons to the conduction band", "no_form": "r²SCAN found none here, and the hybrids weren't tried."}, {"charge": "−1", "searched_as": "H⁻ on metal", "starting_structures": "45, of which 6 went to another place or bonding and 12 gave electrons to the conduction band", "hydrogen_is": "H on metal", "hydrogen": [{"nearest_O_Å": 2.572, "its_metals": "Sn at 1.83 Å (5 O), In at 2.05 Å (5 O)", "Bader_charge_e": -0.44}], "from_the_chosen_site_Å": 3.16, "film's_change": {"furthest_move": "O by 0.71 Å", "move_over_0.5_Å": "1 O", "bonds_broken": "1 Sn–O"}, "atoms_within_3.5_Å_xyz": "H 0.00 0.00 0.00; Sn -0.67 -0.55 1.61; In 0.03 0.76 -1.90; O -1.61 1.35 1.48; O 0.94 -1.24 -2.10; O 0.73 -1.98 1.55; O -2.51 -0.87 0.69; O -2.11 0.59 -1.72; O 2.84 -0.20 0.51; O -0.24 2.73 -1.20; O 2.13 1.22 -1.80; O 0.41 0.58 2.97; O 1.36 2.55 1.05; Sn -3.10 1.06 0.12; Sn -0.18 2.40 2.44", "H's_wavenumbers_cm⁻¹": [1568, 848, 645], "highest_filled_Kohn–Sham_level_with_over_8%_on_H,_where_near_or_over_the_valence_edge_eV": {"r²SCAN": -1.17, "HSE06": -1.94, "DD-PBE0": -2.64, "HISS": -2.79, "HSE06, relaxed": -2.0}, "formation_energy_eV": {"r²SCAN": 1.46, "HSE06": 1.43, "DD-PBE0": 1.11, "HISS": 1.07, "HSE06, relaxed": 1.38}, "of_which_the_images'_correction_in_r²SCAN_eV": 0.09, "to_add_for_a_free_energy_eV": {"for its H, against 0.05 bar of H₂": {"100 °C": 0.3, "250 °C": 0.43}}}, {"charge": "−1", "searched_as": "a hydroxyl beside two trapped electrons", "starting_structures": "125, of which 72 gave electrons to the conduction band, 9 went to another place or bonding and 11 trapped their charge elsewhere in the film", "hydrogen_is": "a hydroxyl", "hydrogen": [{"nearest_O_Å": 0.979, "next_O_Å": 2.14, "between_those_O_Å": 3.05, "nearest_O's_metals": "In at 2.14 Å (5 O), In at 2.26 Å (5 O), Sn at 2.32 Å (6 O)", "Bader_charge_e": 0.61}], "trapped_electrons": {"of_the_highest_filled_level": "In with 5 O has 24% (and gains 0.70 e), In with 5 O has 10% (and gains 0.22 e)", "closest_of_those_metals": "In–In at 3.27 Å, against 3.65 in the perfect film"}, "from_the_chosen_site_Å": 3.0, "film's_change": {"furthest_move": "O by 1.87 Å", "move_over_0.5_Å": "1 O", "bonds_broken": "2 In–O and 1 Sn–O", "bonds_made": "1 Sn–O"}, "atoms_within_3.5_Å_xyz": "H 0.00 0.00 0.00; O 0.26 -0.53 -0.78; O 0.33 1.41 1.57; O 1.63 -1.32 1.40; In 0.03 0.76 -2.46; Sn 2.46 -1.17 -0.39; O 0.97 2.22 -1.36; In -0.54 -2.64 -0.95; O -1.81 1.40 -1.78; O -1.08 -2.46 1.11; O -3.02 -0.66 0.29; Sn 1.96 0.42 2.46; Sn -1.46 1.63 2.49; O 3.21 0.62 0.67; O -2.37 2.28 0.83; O 2.81 0.02 -1.90; O 1.59 -2.91 -1.08", "H's_wavenumbers_cm⁻¹": [3520, 940, 786], "trapped_electrons'_Kohn–Sham_level_eV": {"r²SCAN": 0.1, "HSE06": -0.23, "DD-PBE0": -0.86, "HISS": -0.53, "HSE06, relaxed": -0.49}, "formation_energy_eV": {"r²SCAN": 0.87, "HSE06": 0.78, "DD-PBE0": 0.48, "HISS": 0.6, "HSE06, relaxed": 0.72}, "of_which_the_images'_correction_in_r²SCAN_eV": 0.05, "to_add_for_a_free_energy_eV": {"for its H, against 0.05 bar of H₂": {"100 °C": 0.44}}, "relaxed_at_+1,_in_r²SCAN_at_the_lower_cutoff": {"over_the_form_given_at_+1_eV": 0.75, "film's_furthest_atom_from_its_first_place_Å": 0.15}}], "level_(+1/−1)_from_the_conduction_edge_eV": {"r²SCAN": 1.23, "HSE06": 1.13, "DD-PBE0": 0.83, "HISS": 0.87, "HSE06, relaxed": 1.08}, "that_level_with_each_form_at_−1_eV": {"searched as H⁻ on metal": {"r²SCAN": 1.53, "HSE06": 1.46, "DD-PBE0": 1.15, "HISS": 1.11, "HSE06, relaxed": 1.42}, "searched as a hydroxyl beside two trapped electrons": {"r²SCAN": 1.23, "HSE06": 1.13, "DD-PBE0": 0.83, "HISS": 0.87, "HSE06, relaxed": 1.08}}, "stable_charge_at_the_conduction_edge,_before_any_hop": {"r²SCAN": "+1", "HSE06": "+1", "DD-PBE0": "+1", "HISS": "+1", "HSE06, relaxed": "+1"}, "those_methods_agree_on_it": true, "notes": ["At charge +1, the film doesn't go back once the defect is undone, but in r²SCAN stays 0.16 eV over where it began.", "In the second form at −1, in r²SCAN and HSE06, the highest filled level lies over the conduction edge or within 0.3 eV of it, so in a larger cell the band may take its electrons.", "In the second form at −1, a start whose charge was trapped further off, and so doesn't count as this defect's, lay 0.2 eV lower in the search."], "note_on_the_runs": "A run of rough relaxations has up to four, with the time of all and the steps of the longest.", "run_times": ["rough r²SCAN relaxations of a search, in our DFT code, 66 runs (154 to 155 atoms): 73 to 2,191 s each on 4 vCPUs (AMD EPYC, AMD EPYC 9755, Intel Xeon).", "relaxations with a learned potential, and not DFT, 2 runs (155 atoms): 4 s each on one shared H100.", "r²SCAN relaxation and single point, in our DFT code, 5 runs (154 to 155 atoms): 115 to 390 s each on 8 vCPUs (AMD EPYC, AMD EPYC 9755, Intel Xeon).", "single points in HSE06, DD-PBE0, HISS, with the search for lower states, in our DFT code, 4 runs (154 to 155 atoms): 37 to 47 s each on one H100.", "HSE06 relaxation and single point, in our DFT code, 4 runs (154 to 155 atoms): 22 to 30 s each on one H100.", "r²SCAN force constants by finite differences, in our DFT code, 3 runs (155 atoms): 251 to 742 s each on 8 vCPUs (AMD EPYC, Intel Xeon).", "the molecule H₂ in each method, in our DFT code (2 atoms): 55 s on one H200.", "single points in r²SCAN, HSE06, DD-PBE0, HISS, with the search for lower states, in our DFT code (154 atoms): 118 s on one H100.", "single points in HSE06, with the search for lower states, in our DFT code (154 atoms): 39 s on one H100."]}